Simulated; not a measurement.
{"formula": "BAs", "space_group": "F-43m", "property": "the electronic and static permittivities, Born charges and optical vibrations at Γ", "method": {"name": "the dielectric response, starting from the crystal as relaxed in PBE+D3", "program": "our DFT code", "run_in": "PBE+D3", "as_run": ["Our DFT code calculated the response to a field and the vibrations at Γ by perturbation theory in PBE+D3, for the relaxed crystal. The k-mesh may be coarse for the vibrations. It wasn't refined further, since a small error in their forces would change the static permittivity by under 4%."], "by_quantity": ["birefringence: PBE+D3, of the electrons alone, at long wavelengths; in size", "refractive index: PBE+D3, of the electrons alone, at long wavelengths"], "in_general": "Perturbation theory gives the electronic permittivity and, except in most magnets, the Born charges. Where it can't take the ground state's functional, another stands in. Harmonic vibrations give the ions' part. Against measurements, r²SCAN's electronic permittivity was typically 5% off (HSE06's 2%), at worst 31% high or 66% low, and the top frequency 3%. Across 120 crystals, r²SCAN's static permittivity was typically 4% off below 20, and 21% above. Our DFT code gives the electrons' response and force constants. A repeat uses VASP. Our own scripts take slopes where runs give only forces or Berry phases, impose symmetry and sum rules, find the modes, and apply Gonze and Lee's formulas."}, "caution": "Some of these results are doubtful; see the notes after them.", "structure": {"cell": {"a": 4.764}, "sites": [["B", "4a", 0, 0, 0], ["As", "4c", 0.25, 0.25, 0.25]], "relaxed_in": "PBE+D3", "starting_structure": "a measured one from the Crystallography Open Database"}, "values": {"electronic_permittivity": 9.74, "static_permittivity": 9.8, "refractive_index": 3.121, "birefringence": 0, "lowest_optical_vibration_at_Γ_in_cm⁻¹": 698, "highest_vibration_at_Γ_without_the_longitudinal_shift_in_cm⁻¹": 698, "highest_vibration_at_Γ_with_the_longitudinal_shift_in_cm⁻¹": 701}, "notes_on_the_results": {"notes": ["Our DFT code calculated the response to a field and the vibrations at Γ by perturbation theory in PBE+D3, for the relaxed crystal. The k-mesh may be coarse for the vibrations. It wasn't refined further, since a small error in their forces would change the static permittivity by under 4%.", "Electronic permittivity ε∞, with the ions held: 9.74. Well below the gap and above the vibrations, the mean gives a refractive index of 3.121.", "Born charges in e, as means over directions: B −0.52, As +0.52.", "Static permittivity, with the ions free and the cell held: 9.85. The ions' part comes from the vibration at 698 cm⁻¹, whose kinetic energy is 87% B and 13% As.", "Optical vibrations at Γ, without the longitudinal shift, in cm⁻¹: 698* (×3). Those marked * are infrared-active. With the field that a long polar wave brings, the highest frequency in any direction is 701 cm⁻¹."]}, "run_times": {"this_calculation": ["Our DFT code, PBE+D3 DFPT Γ-point phonons, permittivity and Born charges with their ground state (2 atoms, 7×7×7 k-mesh, 8×8×8 k-mesh for the field's response in a reduced basis): 20 s on 4 vCPUs (Intel Xeon)."]}}